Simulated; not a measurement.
{"formula": "C12H6N4", "space_group": "P2_1/c", "property": "orbital make-up of the electronic states", "method": {"name": "r²SCAN+rVV10, with Löwdin's projections of the states", "program": "our DFT code", "known_error": "In our tests on 61 crystals, our DFT code and VASP agreed within 0.05 eV on a centre and 1 point on a share nine times in ten, but another choice of orbitals often changes a share by 10 to 60% of itself, and typically moves a centre by 0.1 eV, or by 0.3 for an early metal's d and 0.7 for a metal's p."}, "notes": ["Our DFT code projects the states on free atoms' orbitals, made orthogonal by Löwdin's method, and our own script averages over energy, so counts and shares are approximate.", "A shell's centre is the mean energy of the middle 80% of its filled states, over all its element's atoms, and its marks are the means around their 10% and 90% points. Its count includes its share of the bonds, so a formally empty shell has one too.", "What a shell has below the lowest energy that is counted, as in the 2s bands of N, O and F, is left out, so its count can be short.", "Energies are from the valence-band top, and states are counted down to −12 eV. A shell may have gaps between its marks, so its centre is a mean and needn't be a level. Weight in a distant band can pull a mark far out, and the centre too.", "The shares of the highest filled and the lowest empty state are means over any states that are degenerate with them. Those within 0.3 eV can differ, since a flatter band nearby can outweigh that state.", "The rest of the states lies in shells that aren't named, such as most elements' outer s, or in no orbital, as between the atoms.", "The remaining notes are on the crystal's structure and ground state.", "In a crystal of molecules, the gap in r²SCAN+rVV10 was typically 35 to 45% narrower than by G₀W₀ in our tests."], "structure": {"cell": {"a": 3.654, "b": 9.937, "c": 12.688, "beta": 92.35}, "sites": [["C", "4e", 0.0287, 0.0584, 0.465], ["C", "4e", 0.0091, 0.7047, 0.5715], ["C", "4e", 0.059, 0.6888, 0.0032], ["C", "4e", 0.1312, 0.2303, 0.8305], ["C", "4e", 0.2161, 0.1365, 0.307], ["C", "4e", 0.3746, 0.1049, 0.2085], ["H", "4e", 0.0804, 0.6035, 0.5486], ["H", "4e", 0.1754, 0.1508, 0.7739], ["H", "4e", 0.169, 0.7049, 0.9265], ["N", "4e", 0.1661, 0.032, 0.3712], ["N", "4e", 0.5107, 0.0806, 0.13]], "relaxed_in": "r²SCAN+rVV10", "starting_structure": "a measured one from the Crystallography Open Database"}, "values": {"filled_shells": {"C 2p": {"electrons_per_atom": 2.7, "centre_eV": -4.68, "lower_mark_eV": -10.0, "upper_mark_eV": -0.9}, "H 1s": {"electrons_per_atom": 0.7, "centre_eV": -5.47, "lower_mark_eV": -9.9, "upper_mark_eV": -3.0}, "N 2p": {"electrons_per_atom": 3.5, "centre_eV": -2.86, "lower_mark_eV": -6.8, "upper_mark_eV": -0.7}}, "shares_within_0.3_eV_of_the_valence_band_top_percent": {"C 2p": 83, "N 2p": 16, "the rest": 1}, "shares_within_0.3_eV_of_the_conduction_band_bottom_percent": {"C 2p": 70, "N 2p": 26, "the rest": 4}, "shares_of_the_highest_filled_state_percent": {"C 2p": 82, "N 2p": 17, "the rest": 1}, "shares_of_the_lowest_empty_state_percent": {"C 2p": 64, "N 2p": 31, "the rest": 5}}, "ground_state": {"method": "r²SCAN+rVV10", "program": "our DFT code", "energy_above_hull_meV_per_atom": 298, "magnetic_order": "none"}, "notes_on_the_results": {"notes": ["The remaining notes are on the crystal's structure and ground state.", "Its volume ends 7% smaller than in the measured structure from which it began. The calculation leaves out thermal and zero-point expansion."]}, "run_times": {"this_property": ["Our DFT code, r²SCAN+rVV10 single point with density of states (44 atoms, 63 k-points, 450-point k-mesh for the density of states): 1.7 min on 16 vCPUs (Intel Xeon)."]}}